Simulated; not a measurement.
{"formula": "Cs2LiCaBr5", "space_group": "Cmc2_1", "property": "relaxed structure and formation energy", "method": {"name": "r²SCAN+rVV10", "program": "dft"}, "notes": ["A learned potential took the relaxation's first steps, and DFT finished it. No distortion of lower symmetry was looked for, except any that an order of spins or orbitals brings, so the crystal may be unstable against one.", "The hull is built from a list of measured and predicted phases of these elements, in the same method. Most of those were relaxed by a learned potential and then loosely by DFT, which in a few left the potential's cell as it was.", "A label such as Cs1 counts that element's sites, in the structure's order.", "The formation energy is relative to bcc Cs, bcc Li, fcc Ca and solid Br₂.", "Our list of phases has no other structure of this formula, so none was compared.", "The gap of a halide in r²SCAN+rVV10 is typically 25 to 35% too narrow, by our tests."], "structure": {"cell": {"a": 4.429, "b": 20.449, "c": 14.172}, "sites": [["Cs", "4a", 0, 0.1076, 0], ["Cs", "4a", 0, 0.1284, 0.3779], ["Li", "4a", 0, 0.4361, 0.2361], ["Ca", "4a", 0, 0.2079, 0.669], ["Br", "4a", 0, 0.0665, 0.6439], ["Br", "4a", 0, 0.2837, 0.0349], ["Br", "4a", 0, 0.3119, 0.3047], ["Br", "4a", 0, 0.3447, 0.6859], ["Br", "4a", 0, 0.4972, 0.383]], "relaxed_in": "r²SCAN+rVV10", "before_relaxation": {"source": "a calculated one from the Alexandria database", "space_group": "Cmc2_1", "cell": {"a": 4.498, "b": 21.294, "c": 14.628}, "sites": [["Cs", "4a", 0, 0.1144, 0], ["Cs", "4a", 0, 0.1238, 0.3735], ["Li", "4a", 0, 0.429, 0.243], ["Ca", "4a", 0, 0.2075, 0.6666], ["Br", "4a", 0, 0.0706, 0.6547], ["Br", "4a", 0, 0.288, 0.0343], ["Br", "4a", 0, 0.3094, 0.3], ["Br", "4a", 0, 0.3407, 0.6842], ["Br", "4a", 0, 0.4922, 0.386]]}}, "values": {"formation_energy_eV_per_atom": -2.073, "energy_above_hull_meV_per_atom": 24, "cohesive_energy_eV_per_atom": 3.5, "band_gap_eV": 4.88, "gap_is_direct": true, "least_direct_gap_eV": 4.88, "density_g_per_cm3": 3.69, "volume_Å3_per_atom": 35.65, "magnetic_order": "none", "dimensions_of_bonding": 3, "is_polar": true, "nearest_neighbours_Å": {"Li–Br": 2.43, "Ca–Br": 2.81, "Cs–Br": 3.48}, "neighbours": {"Cs1": "8 Br at 3.50 to 4.10 Å", "Cs2": "8 Br at 3.48 to 3.98 Å", "Li": "4 Br (1 at 2.43, 2 at 2.57 and 1 at 2.72 Å) [LiBr₄, with angles of 99, 100, 117 and 119°]", "Ca": "6 Br at 2.81 to 2.96 Å [CaBr₆ octahedron, angles 82 to 98°]", "Br1": "2 Li at 2.57 Å (119° apart), 1 Ca at 2.91 Å and 2 Cs at 3.98 and 4.10 Å", "Br2": "2 Ca at 2.92 Å (98° apart) and 3 Cs (2 at 3.62 and 1 at 3.64 Å)", "Br3": "1 Li at 2.72 Å, 2 Ca at 2.96 Å and 3 Cs (1 at 3.89 and 2 at 3.91 Å)", "Br4": "1 Ca at 2.81 Å and 4 Cs (2 at 3.55 and 2 at 3.58 Å)", "Br5": "1 Li at 2.43 Å and 4 Cs (2 at 3.48 and 2 at 3.50 Å)"}, "shortest_distances_of_other_pairs_Å": {"Li–Ca": 3.81}, "lowest_mixture_of_other_formulas": [{"formula": "CsCaBr3", "space_group": "I4/mcm", "share_of_atoms": 0.556, "formation_energy_eV_per_atom": -2.256, "structure_is_by_analogy": true}, {"formula": "Cs3Li2Br5", "space_group": "Imm2", "share_of_atoms": 0.37, "formation_energy_eV_per_atom": -1.931, "structure_is_from": "the Materials Project"}, {"formula": "LiBr", "space_group": "Fm-3m", "share_of_atoms": 0.074, "formation_energy_eV_per_atom": -1.736, "structure_is_from": "the Materials Project"}], "energy_above_that_mixture_meV_per_atom": 24}, "notes_on_the_results": {"notes": ["Through its 4 Br, Li shares edges with 2 Ca, and corners with 2 Li (Li–Br–Li 119°). Through its 6 Br, Ca shares edges with 2 Li and 2 Ca. That count leaves out Cs.", "No moments survive from a start with parallel spins.", "The band gap is direct, at the zone-boundary point k = (0, 1, 0). The valence bands are as high at Γ, to within 0.01 eV. Here k is in the reciprocal axes of the conventional cell."], "on_the_method": {"known_error": "On compounds with a large volume per atom in our tests, it missed measured formation enthalpies by 0.06 eV per atom and volumes by 1.7% on average. Its competing phases and elements may have used any of our builds. Put on one zero, their energies agreed within 0.13 meV per atom in nine of ten, but about one magnetic run in fifty ended in another state."}}, "run_times": {"relaxation_and_ground_state": ["The learned potential PET-MAD, first guess at the structure, which DFT may not use (18 atoms): 12 s on 4 vCPUs (AMD EPYC).", "r²SCAN+rVV10 single point (18 atoms, 20 k-points, spin-polarised): 39 s on 4 vCPUs (Intel Xeon).", "r²SCAN+rVV10 relaxation, 2 runs (18 atoms): 15 s (81 k-points, 2 steps) and 24 s (20 k-points, 7 steps) on 16 vCPUs (Intel Xeon).", "r²SCAN+rVV10 single point with band energies, 2 runs (18 atoms, 20 k-points): 21 s (bands at 10 k-points) and 25 s (bands at 27 k-points) on 16 vCPUs (Intel Xeon).", "Together these used 26 vCPU-minutes."]}}